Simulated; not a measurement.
{"material": "amorphous B₀.₅Mg₀.₅O₀.₉₁N₀.₂₃ on 4H-SiC", "family": "amorphous insulators on GaN and silicon carbide", "design": {"channel": "4H-SiC", "host": "B", "guest": "Mg", "share": 0.5, "nitrogen": 0.2}, "what": "one cell of amorphous B₀.₅Mg₀.₅O₀.₉₁N₀.₂₃", "formula": "Mg32B32N14O59", "method": "Quenched from the melt with the learned potential PET-MAD, which also gave the vibrations, and relaxed with its cell in r²SCAN (our DFT code). The gap with vibrations is from one snapshot, so its difference from the gap at rest is noisy. A gap is at Γ. It passes over one filled level for every 20 anions, and up to as many empty ones that are spread over fewer than ten atoms. The optical permittivity is from r²SCAN in VASP.", "check_against_measurements": {"summary": "Barriers for holes were compared with 18 photoemission values from three groups, mostly of simple oxides on GaN. A change of insulator within one group's values was 0.63 eV off, against 1.03 eV for predicting no change, but among the metal oxides alone it was hardly better than predicting no change. Barriers for electrons failed the same check (1.6 eV off, no better than no change), and oxynitrides, the interface's own dipole and the other properties are unchecked.", "properties": {"barrier for holes": {"bar": "missed, with an error in a change of 0.63 eV, where 0.5 was allowed and predicting no change gives 1.03", "least_change_taken_as_resolved": "0.65 eV"}}, "failed": {"barrier for electrons": "an error in a change of 1.63 eV, against a bar of 0.50 and 1.60 for predicting no change"}}, "known_limit": "Against 12 measured cases on GaN and SiC, ten of this method's conduction edges were within about 0.8 eV, as often high as low. MgO's was about 3 eV too low, and that of an oxide of Al and Ti 1.5 eV too high. So a change in the barrier for electrons between insulators was no better than predicting none.", "caveats": ["By our own rule, a cell is partly crystallised if its cations' strongest Bragg peak is over half a perfect crystal's. Glassy ones have 0.15 to 0.4 of it, and some lie between.", "The hybrid's gaps of these glasses can miss those of real films by about 2 eV either way. Silica's is 9.9 eV against a measured 8.9 (Afanas'ev and Stesmans, 2000), and MgO's barriers on GaN are 2.3 eV for holes and 0.1 for electrons, against a measured 1.2 and 2.8 (Supardan and colleagues, 2019)."], "quench_ps": 14.7, "partly_crystallised": false, "density_g_cm3": 2.279, "optical_permittivity_zz": 2.506, "gap_ev": {"r2scan": 4.107, "hse06": 5.031, "dielectric_dependent_pbe0": 7.062, "dielectric_dependent_pbe0_with_vibrations": 6.72}, "cations": {"B": {"anions_around": 2.969, "median_bond_angstrom": 1.401}, "Mg": {"anions_around": 4.812, "median_bond_angstrom": 2.033}}, "largest_force_left_ev_angstrom": 0.038, "structure_from_learned_potential": {"lattice_angstrom": [[11.803, 0.0, 0.0], [0.0, 11.803, 0.0], [0.0, 0.0, 11.803]], "sites_fractional": [["O", 0.3918, 0.2678, 0.799], ["Mg", 0.8585, 0.9001, 0.2785], ["O", 0.3056, 0.9073, 0.4388], ["Mg", 0.9705, 0.3168, 0.9174], ["O", 0.6501, 0.6968, 0.9809], ["O", 0.1926, 0.4398, 0.858], ["O", 0.1701, 0.8441, 0.31], ["O", 0.7292, 0.4615, 0.7869], ["O", 0.6218, 0.5502, 0.2169], ["N", 0.6468, 0.9588, 0.8145], ["Mg", 0.2273, 0.7589, 0.464], ["O", 0.6107, 0.356, 0.9052], ["Mg", 0.2067, 0.6982, 0.9364], ["B", 0.2453, 0.9278, 0.3386], ["B", 0.7326, 0.5316, 0.235], ["Mg", 0.1829, 0.4278, 0.0254], ["N", 0.0417, 0.1903, 0.2716], ["B", 0.5666, 0.0416, 0.8681], ["N", 0.7742, 0.435, 0.3016], ["Mg", 0.2486, 0.0912, 0.4748], ["O", 0.8701, 0.6653, 0.6947], ["Mg", 0.6105, 0.737, 0.6282], ["B", 0.7186, 0.3749, 0.8627], ["O", 0.5889, 0.3767, 0.3818], ["B", 0.1363, 0.104, 0.8764], ["Mg", 0.4784, 0.7074, 0.9594], ["B", 0.1388, 0.9414, 0.9977], ["N", 0.575, 0.6882, 0.7894], ["B", 0.9818, 0.0846, 0.2846], ["O", 0.9234, 0.0395, 0.1855], ["Mg", 0.8951, 0.8272, 0.0016], ["B", 0.6544, 0.6061, 0.4792], ["O", 0.7641, 0.1214, 0.0977], ["O", 0.3394, 0.782, 0.8839], ["O", 0.9437, 0.216, 0.0882], ["N", 0.4955, 0.2432, 0.6118], ["B", 0.0087, 0.0417, 0.4863], ["N", 0.9235, 0.7797, 0.1694], ["Mg", 0.3614, 0.1163, 0.7318], ["Mg", 0.0916, 0.8019, 0.1761], ["O", 0.1056, 0.433, 0.4441], ["O", 0.7569, 0.6233, 0.4489], ["B", 0.805, 0.7571, 0.7221], ["O", 0.5772, 0.1193, 0.9508], ["O", 0.0755, 0.0193, 0.937], ["O", 0.3155, 0.6365, 0.3835], ["O", 0.3537, 0.3911, 0.0257], ["O", 0.9291, 0.45, 0.5616], ["O", 0.9936, 0.5822, 0.1664], ["O", 0.2521, 0.2572, 0.4172], ["B", 0.5438, 0.9378, 0.7441], ["Mg", 0.5245, 0.3977, 0.5369], ["O", 0.0048, 0.4454, 0.7973], ["Mg", 0.6454, 0.7043, 0.1417], ["Mg", 0.8209, 0.9147, 0.5178], ["B", 0.9877, 0.468, 0.1318], ["B", 0.5333, 0.1015, 0.3341], ["O", 0.2377, 0.0727, 0.8306], ["B", 0.0159, 0.8558, 0.5414], ["B", 0.3611, 0.5102, 0.0012], ["Mg", 0.6384, 0.9954, 0.0962], ["O", 0.5455, 0.8257, 0.3845], ["Mg", 0.1472, 0.6813, 0.669], ["O", 0.4784, 0.4249, 0.7], ["Mg", 0.8732, 0.5084, 0.7342], ["O", 0.758, 0.8158, 0.6328], ["O", 0.4752, 0.7296, 0.1317], ["O", 0.059, 0.5976, 0.5539], ["B", 0.4446, 0.8432, 0.132], ["B", 0.0452, 0.4923, 0.5167], ["O", 0.0962, 0.8294, 0.0073], ["N", 0.5544, 0.5941, 0.5255], ["O", 0.3484, 0.4205, 0.4908], ["B", 0.8843, 0.3845, 0.3027], ["B", 0.4546, 0.3112, 0.7054], ["O", 0.0963, 0.2124, 0.8649], ["B", 0.6981, 0.3942, 0.3931], ["B", 0.1019, 0.5031, 0.8243], ["N", 0.3702, 0.2168, 0.1525], ["N", 0.9557, 0.0201, 0.3811], ["O", 0.2068, 0.348, 0.1695], ["O", 0.7292, 0.9121, 0.3882], ["O", 0.5641, 0.2818, 0.1209], ["O", 0.4737, 0.9191, 0.0477], ["Mg", 0.8968, 0.6582, 0.5312], ["Mg", 0.5606, 0.5098, 0.8174], ["N", 0.5271, 0.1019, 0.4448], ["Mg", 0.3493, 0.9474, 0.9183], ["O", 0.2388, 0.9687, 0.0471], ["B", 0.3288, 0.3441, 0.1516], ["B", 0.8734, 0.1228, 0.1173], ["N", 0.4657, 0.0091, 0.8049], ["Mg", 0.5384, 0.4105, 0.2264], ["Mg", 0.4628, 0.9376, 0.4919], ["Mg", 0.0764, 0.2668, 0.4295], ["O", 0.0193, 0.4395, 0.0269], ["B", 0.6639, 0.7155, 0.8677], ["O", 0.269, 0.5749, 0.0325], ["O", 0.8045, 0.3096, 0.906], ["B", 0.2818, 0.3246, 0.5137], ["B", 0.73, 0.8959, 0.8766], ["O", 0.1135, 0.6211, 0.8184], ["B", 0.9075, 0.6629, 0.1771], ["Mg", 0.4669, 0.2831, 0.956], ["B", 0.6412, 0.8651, 0.33], ["O", 0.6607, 0.8575, 0.2132], ["O", 0.3809, 0.8761, 0.2214], ["N", 0.9633, 0.3801, 0.2131], ["Mg", 0.3574, 0.0309, 0.1629], ["O", 0.9759, 0.9656, 0.5767], ["B", 0.4894, 0.2011, 0.1656], ["O", 0.9099, 0.326, 0.4061], ["Mg", 0.4234, 0.7338, 0.3018], ["O", 0.4514, 0.5457, 0.9438], ["B", 0.8609, 0.384, 0.4957], ["O", 0.3807, 0.4209, 0.2292], ["O", 0.1153, 0.8173, 0.5784], ["O", 0.9408, 0.8007, 0.4731], ["O", 0.2393, 0.2947, 0.615], ["Mg", 0.2208, 0.2024, 0.2522], ["N", 0.7761, 0.7823, 0.84], ["Mg", 0.3808, 0.5818, 0.5301], ["O", 0.5147, 0.8741, 0.6491], ["O", 0.3784, 0.0753, 0.5746], ["N", 0.5335, 0.0965, 0.2199], ["B", 0.9926, 0.2608, 0.188], ["O", 0.2464, 0.0404, 0.3023], ["O", 0.7614, 0.9262, 0.9836], ["B", 0.4709, 0.1481, 0.5453], ["Mg", 0.2717, 0.4729, 0.3423], ["O", 0.7463, 0.3828, 0.5026], ["O", 0.0877, 0.1208, 0.5108], ["Mg", 0.4075, 0.7524, 0.7377], ["Mg", 0.6888, 0.2352, 0.0079], ["O", 0.7974, 0.6174, 0.1881], ["O", 0.3059, 0.6924, 0.6228], ["Mg", 0.2173, 0.3019, 0.7774]]}, "structure_after_r2scan": {"lattice_angstrom": [[12.097, -0.316, 0.058], [-0.316, 11.682, -0.143], [0.058, -0.143, 11.682]], "sites_fractional": [["O", 0.3992, 0.2625, 0.8011], ["Mg", 0.839, 0.897, 0.2647], ["O", 0.3138, 0.8725, 0.4168], ["Mg", 0.9664, 0.3186, 0.9236], ["O", 0.6688, 0.7019, 0.9858], ["O", 0.1929, 0.4295, 0.8503], ["O", 0.1542, 0.8406, 0.31], ["O", 0.7394, 0.4758, 0.8017], ["O", 0.6306, 0.5413, 0.2245], ["N", 0.6447, 0.9722, 0.8008], ["Mg", 0.2067, 0.7401, 0.4595], ["O", 0.6165, 0.3614, 0.9108], ["Mg", 0.2189, 0.6912, 0.9461], ["B", 0.2369, 0.9177, 0.3447], ["B", 0.7388, 0.5215, 0.2328], ["Mg", 0.1887, 0.4146, 0.0222], ["N", 0.0352, 0.1898, 0.2695], ["B", 0.5648, 0.0479, 0.8605], ["N", 0.7789, 0.4314, 0.3039], ["Mg", 0.2355, 0.1205, 0.4982], ["O", 0.8786, 0.6769, 0.7025], ["Mg", 0.616, 0.7422, 0.6304], ["B", 0.724, 0.3853, 0.8729], ["O", 0.5957, 0.3765, 0.3898], ["B", 0.1305, 0.1081, 0.8726], ["Mg", 0.4868, 0.7048, 0.9594], ["B", 0.1693, 0.9449, 0.9924], ["N", 0.577, 0.6907, 0.796], ["B", 0.9664, 0.0861, 0.2873], ["O", 0.8984, 0.0443, 0.1916], ["Mg", 0.8206, 0.8032, 0.0088], ["B", 0.6519, 0.6085, 0.4781], ["O", 0.7499, 0.1304, 0.106], ["O", 0.3517, 0.7676, 0.8833], ["O", 0.9317, 0.2193, 0.0924], ["N", 0.4921, 0.2413, 0.6072], ["B", 0.0033, 0.0472, 0.4882], ["N", 0.9117, 0.7788, 0.1546], ["Mg", 0.361, 0.1098, 0.7299], ["Mg", 0.0781, 0.8002, 0.1698], ["O", 0.1086, 0.4383, 0.4508], ["O", 0.7546, 0.6229, 0.4517], ["B", 0.81, 0.7655, 0.7201], ["O", 0.5726, 0.1235, 0.9486], ["O", 0.0968, 0.0088, 0.9333], ["O", 0.3021, 0.6287, 0.3766], ["O", 0.3538, 0.3807, 0.0266], ["O", 0.9322, 0.4695, 0.5603], ["O", 0.9986, 0.5921, 0.1707], ["O", 0.2436, 0.2706, 0.4095], ["B", 0.5425, 0.9406, 0.7348], ["Mg", 0.5192, 0.4034, 0.539], ["O", 0.006, 0.4429, 0.7996], ["Mg", 0.6355, 0.6904, 0.1492], ["Mg", 0.8351, 0.9103, 0.5071], ["B", 0.9967, 0.4738, 0.137], ["B", 0.525, 0.0954, 0.3282], ["O", 0.2153, 0.1055, 0.7946], ["B", 0.025, 0.8597, 0.5469], ["B", 0.3685, 0.5024, 0.006], ["Mg", 0.631, 0.9974, 0.0937], ["O", 0.5352, 0.8314, 0.3695], ["Mg", 0.154, 0.6948, 0.6783], ["O", 0.4897, 0.4224, 0.7058], ["Mg", 0.884, 0.521, 0.7488], ["O", 0.7666, 0.8133, 0.6259], ["O", 0.4767, 0.7174, 0.1394], ["O", 0.0708, 0.6146, 0.5486], ["B", 0.4496, 0.8294, 0.1235], ["B", 0.0508, 0.5055, 0.5171], ["O", 0.1434, 0.8306, 0.0185], ["N", 0.5522, 0.6017, 0.524], ["O", 0.3521, 0.4245, 0.4943], ["B", 0.8865, 0.3871, 0.3059], ["B", 0.4597, 0.3074, 0.707], ["O", 0.083, 0.2114, 0.8871], ["B", 0.7037, 0.3941, 0.3993], ["B", 0.1081, 0.4962, 0.8229], ["N", 0.3652, 0.215, 0.1645], ["N", 0.9439, 0.0209, 0.3854], ["O", 0.21, 0.3471, 0.1754], ["O", 0.7265, 0.8936, 0.3938], ["O", 0.5562, 0.2815, 0.1228], ["O", 0.4988, 0.8892, 0.034], ["Mg", 0.8958, 0.6572, 0.5345], ["Mg", 0.5698, 0.5085, 0.8246], ["N", 0.524, 0.0979, 0.4401], ["Mg", 0.3795, 0.927, 0.9277], ["O", 0.2695, 0.9966, 0.024], ["B", 0.3302, 0.3411, 0.1559], ["B", 0.8568, 0.1283, 0.1233], ["N", 0.4643, 0.0063, 0.7997], ["Mg", 0.5361, 0.4065, 0.2383], ["Mg", 0.4534, 0.9317, 0.4874], ["Mg", 0.0696, 0.2757, 0.424], ["O", 0.0319, 0.443, 0.0324], ["B", 0.6675, 0.722, 0.8681], ["O", 0.279, 0.5652, 0.0325], ["O", 0.8039, 0.3199, 0.9162], ["B", 0.2831, 0.3289, 0.5113], ["B", 0.7223, 0.9127, 0.8665], ["O", 0.1251, 0.6158, 0.8212], ["B", 0.9059, 0.66, 0.1676], ["Mg", 0.4716, 0.2854, 0.9549], ["B", 0.6384, 0.86, 0.3277], ["O", 0.6682, 0.8545, 0.2093], ["O", 0.3696, 0.8697, 0.1912], ["N", 0.9677, 0.3855, 0.2179], ["Mg", 0.3484, 0.0315, 0.1726], ["O", 0.9832, 0.9688, 0.5798], ["B", 0.4805, 0.1986, 0.1668], ["O", 0.9107, 0.3312, 0.41], ["Mg", 0.3962, 0.7483, 0.3023], ["O", 0.4631, 0.5387, 0.9552], ["B", 0.864, 0.393, 0.499], ["O", 0.3848, 0.4234, 0.2306], ["O", 0.1236, 0.8304, 0.5847], ["O", 0.9539, 0.7972, 0.4769], ["O", 0.2485, 0.2796, 0.6095], ["Mg", 0.2127, 0.1968, 0.2545], ["N", 0.771, 0.798, 0.8343], ["Mg", 0.3796, 0.5904, 0.5169], ["O", 0.5155, 0.8699, 0.6416], ["O", 0.3709, 0.0676, 0.5665], ["N", 0.5206, 0.0895, 0.2123], ["B", 0.9892, 0.2633, 0.1896], ["O", 0.2442, 0.0348, 0.3204], ["O", 0.7436, 0.9421, 0.9774], ["B", 0.4656, 0.1442, 0.5398], ["Mg", 0.2666, 0.4626, 0.3358], ["O", 0.7527, 0.3864, 0.5085], ["O", 0.076, 0.136, 0.5104], ["Mg", 0.4127, 0.7398, 0.734], ["Mg", 0.6837, 0.2415, 0.0133], ["O", 0.803, 0.5984, 0.1698], ["O", 0.3055, 0.691, 0.6208], ["Mg", 0.2164, 0.2818, 0.7766]]}, "run_times": ["r²SCAN and HSE06 on the channel's crystal in our DFT code (8 atoms): 8 s on 16 vCPUs (Intel Xeon).", "melt, quench and vibrations of the glass with PET-MAD, 6 runs (137 atoms): 1,331 to 2,767 s each on 4 vCPUs (AMD EPYC, Intel Xeon).", "r²SCAN relaxation of the glass in our DFT code, 6 runs (137 atoms): 206 to 700 s each on 16 vCPUs (AMD EPYC, Intel Xeon).", "levels of the glass in our DFT code, once with HSE06 and twice with dielectric-dependent PBE0, 6 runs (137 atoms): 286 to 802 s each on 16 vCPUs (AMD EPYC, Intel Xeon).", "melt and quench of the insulator on the channel with PET-MAD, 10 runs (307 atoms): 1,260 to 2,042 s each on 16 vCPUs (AMD EPYC).", "r²SCAN relaxation of the stack in our DFT code, 10 runs (403 atoms): 172 to 356 s each on 16 vCPUs (AMD EPYC, Intel Xeon)."]}